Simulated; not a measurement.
{"formula": "Ce3In", "space_group": "Pm-3m", "property": "dilute substitutional solute", "of": {"solute": "Cu"}, "method": {"name": "r²SCAN supercell, relaxed in a fixed cell and corrected for its strain", "program": "dft", "known_error": "In pure non-magnetic metals, plain r²SCAN missed 22 measured heats of solution by 0.13 eV on average and up to 0.5, 32 changes of volume by 0.6 Å³ and up to 3.8, with transition metals' the worst, and 18 bindings with a vacancy by 0.07 eV and up to 0.2, and all three heats at saturation were 0.3 to 0.7 eV too high; no compound was checked; no magnet was checked in this functional."}, "notes": ["One atom of Cu took the place of one of Ce or In in a ferromagnetic supercell of 48 atoms that repeats every 12.0 Å, and the atoms were relaxed in the fixed cell. Each of two unlike sites was calculated.", "The remaining notes are on the crystal's structure and ground state.", "r²SCAN leaves the 4f electron of trivalent Ce at the Fermi level, which can make an insulator a metal. A partly filled 4f shell has several states in r²SCAN, and a calculation can end in one that is up to 0.1 eV per atom above the lowest.", "r²SCAN can give a metal moments that are too large, or that the real one lacks, and can choose the wrong order."], "caution": "Some of these results are doubtful; see the notes after them.", "values": {"replaces": "Ce", "heat_of_solution_from_its_element_eV": 0.76, "chemical_potential_of_the_replaced_atom_for_that_heat_from_its_element_eV": -0.15, "heat_of_solution_at_saturation_eV": 0.94, "change_of_volume_Å3_per_solute_atom": -23.3}, "structure": {"cell": {"a": 4.897}, "sites": [["Ce", "3c", 0, 0.5, 0.5], ["In", "1a", 0, 0, 0]], "relaxed_in": "r²SCAN", "starting_structure": "a calculated one from the Materials Project"}, "ground_state": {"method": "r²SCAN", "program": "dft", "energy_above_hull_meV_per_atom": 0, "magnetic_order": "ferromagnetic"}, "notes_on_the_results": {"notes": ["Its heat of solution on Ce is 0.76 eV, counted from fcc Cu (space group Fm-3m). That is for the growth of the host that favours the solute most, with a chemical potential, counted from the element at 0 K, of −0.15 eV for Ce, in equilibrium with solid Ce₂In from the Materials Project. The heat would be 0.79 eV on In, in the growth that favours each. So those differences needn't be site preferences. The Cu prefers the site of Ce to that of In by 0.48 eV where the host is grown poorest in Ce, and the site of In to that of Ce by 0.12 eV where it is poorest in In. At saturation the heat on Ce is 0.94 eV, with chemical potentials, counted from the elements at 0 K, of −0.16 eV for Cu and −0.14 eV for Ce, in equilibrium with solid CeIn (structure by analogy) and solid Ce₂Cu₂In from the Materials Project. That heat depends on how stable solid CeIn really is, for which only a predicted structure was used. The higher the heat at saturation, the less dissolves.", "With the Cu on Ce, relaxing moves the nearest atoms: 8 Ce by 0.26 to 0.38 Å inwards; 4 In by 0.07 Å outwards on average. The Cu ends 0.20 Å off the site, and as nearest neighbours has 8 Ce at 3.06 to 3.24 Å and 4 In at 3.36 to 3.71 Å. By the cell's stress and the host's bulk modulus, each atom of Cu would shrink the crystal by 23.3 Å³, or 79% of a mean atom's volume. For the fixed cell's strain, 0.03 eV has been taken off its energy there. For a large misfit, larger cells changed the heats by up to 0.2 eV in our three tests, and may change them by more. One Ce lies 7.7 Å away, about as far as the supercell reaches, yet its bond to one Ce, which is 4.9 Å from the defect, goes from 3.46 to 3.35 Å. So the distortion may be that of the defect and its copies together, and a lone one's may differ. The Cu has next to no moment. It changes the crystal's net moment by −4.29 μB.", "On In the Cu would change the volume by −17.3 Å³, and has 12 Ce at 3.40 Å.", "No site between the atoms was calculated. Each cell was relaxed again after the Cu had been pushed 0.3 Å off its place, so that no symmetry could hold it. That lowered the cell's energy by 0.02 eV for the lone Cu on Ce, and the results above are for that form. A lower form may still have been missed. Zero-point motion and the entropy of vibrations are left out."]}, "run_times": {"this_property": ["Choice of a supercell: 2 s on 16 vCPUs (Intel Xeon).", "r²SCAN single point, 3 runs (4 atoms, 1,500 k-points, spin-polarised): 1.8 to 2.9 min each on 4 vCPUs, summing to 6.6 min.", "r²SCAN single point, 8 runs (48 atoms, spin-polarised): from 1.9 min (18 k-points) to 14 min (5×5×5 k-mesh) on 16 vCPUs, summing to 44 min.", "r²SCAN single point (48 atoms, 5×5×5 k-mesh, spin-polarised): 40 min on 32 vCPUs (Intel Xeon).", "r²SCAN relaxation in a fixed cell, 7 runs (48 atoms, 18 k-points, spin-polarised): from 2.1 min (3 steps) to 19 min (7 steps) on 16 vCPUs, summing to 47 min.", "Together these used 46 vCPU-hours.", "Its runs, timed or not, include those on the perfect crystal, but not any shared ones behind its elements' energies and its competing phases."]}}